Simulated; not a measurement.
{"formula": "BaLaCuO2(BO3)", "space_group": "P4bm", "property": "a calculation that gave no result", "of": {"calculation": "a fit to the energies of spin orders", "settings": {"transition": "Néel"}}, "method": {"name": "a fit to the energies of spin orders, for the crystal as relaxed in r²SCAN", "program": "The DFT code for the ground state"}, "notes": ["The remaining notes are on the crystal's structure and ground state.", "r²SCAN can choose the wrong magnetic order, or give one to a crystal that really has none."], "caution": "The crystal's structure or ground state is in some doubt; see the notes after the results.", "structure": {"cell": {"a": 5.564, "c": 7.543}, "sites": [["Ba", "2a", 0, 0, 0], ["La", "2a", 0, 0, 0.495], ["Cu", "2b", 0.5, 0, 0.2656], ["B", "2b", 0.5, 0, 0.7664], ["O", "2b", 0.5, 0, 0.9501], ["O", "4c", 0.1541, 0.6541, 0.6789], ["O", "4c", 0.2518, 0.7518, 0.2838]], "relaxed_in": "r²SCAN", "starting_structure": "a measured one from the Crystallography Open Database"}, "ground_state": {"method": "r²SCAN", "program": "dft", "energy_above_hull_meV_per_atom": 0, "magnetic_order": "antiferromagnetic"}, "notes_on_the_results": {"notes": ["The calculation in r²SCAN gave no ordering temperature. The couplings were to be fitted to the energies of collinear orders. 13 runs were made, in cells of up to 36 atoms, of which 9 are left out, for moments that changed their sizes or directions. The k-meshes have 36 to 72 points. That leaves too few to fix the couplings, so there are no values. Spins that turn over or change size with their order don't follow a Heisenberg model.", "The remaining notes are on the crystal's structure and ground state.", "Without a U, the gap in r²SCAN of a compound with moments on an open d shell can be several times too narrow."]}, "run_times": {"this_calculation": ["r²SCAN single point, 3 runs (18 atoms, 72 k-points, spin-polarised): 54 s to 2.9 min each on 4 vCPUs (AMD EPYC), summing to 5.0 min.", "r²SCAN single point, 19 runs (36 atoms, spin-polarised): from 20 s (36 k-points) to 8.8 min (54 k-points) on 16 vCPUs (AMD EPYC), summing to 52 min.", "Together these used 14 vCPU-hours."]}}